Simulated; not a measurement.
{"formula": "SrCO3", "space_group": "Pnma", "property": "point defect", "of": {"defect": "F on O's site", "site": ["O", "4c", 0.0963, 0.25, 0.5894]}, "method": {"name": "r²SCAN supercell at one k-point, searched from several starting structures in PBEsol, relaxed in VASP, given its energies by single points in our DFT code, corrected for its size, and set against HSE06's band edges", "program": "VASP 6.6.1 for the supercells' structures, with our DFT code for their energies, our DFT code for the band edges and the permittivity, and pydefect 0.10.1 for the correction", "known_error": "Twenty donors' levels were 0.15 eV from measured ones on average, but the seven deeper than 0.1 eV were 0.4 off and the worst 1.4; formation energies were 0.5 eV off for Schottky and Frenkel pairs, nearly all in halides, and a like calculation of neutral oxygen vacancies was 0.8 eV off. All those tests but the oxygen vacancies' had VASP's energies for the supercells, and not our DFT code's. The cells weren't relaxed again in our DFT code, which would usually change the energies only slightly. A capture's relaxation and emission peak are more sensitive to that."}, "notes": ["A charge more negative than −1 would be unusual for this defect, and isn't counted. Its last electrons may be trapped on the host's atoms beside it. Whether a charge more negative than −1 is stable isn't known, since that turns on an energy that this method can't give.", "The remaining notes are on the crystal's structure and ground state.", "The gap in r²SCAN is typically 20 to 30% too narrow, by our tests."], "caution": "Some of these results are doubtful; see the notes after them.", "values": {"host_band_gap_eV": 6.44, "stable_charges": [1, -1], "further_charges_may_be_stable": true, "transition_levels": [{"charges": "+1/-1", "above_valence_band_eV": 3.48, "below_conduction_band_eV": 2.97}], "formation_energy_with_fermi_level_at_valence_band_top_eV": {"+1": -1.01, "0": 2.47, "-1": 5.95}, "formation_energy_with_fermi_level_in_mid_gap_eV": 2.21, "growth_for_these_energies": {"favours_the_defect": "most", "chemical_potentials_from_elements_at_0_K_eV": {"F": -3.27, "O": -2.05}, "in_equilibrium_with": ["elemental C", "solid CO₂ from the Materials Project", "solid SrF₂ from the Materials Project"]}, "capture_of_a_carrier": {"charge_before": -1, "captures": "hole", "zero_phonon_line_eV": 3.47, "relaxation_energy_eV": null, "mean_phonon_energy_meV": null, "huang_rhys_factor": null, "classical_barrier_to_nonradiative_capture_eV": null, "emission_peak_if_radiative_eV": null, "emission_width_at_300_K_eV": null}}, "structure": {"cell": {"a": 5.987, "b": 5.114, "c": 8.434}, "sites": [["Sr", "4c", 0.2434, 0.25, 0.0837], ["C", "4c", 0.087, 0.25, 0.7416], ["O", "4c", 0.0963, 0.25, 0.5894], ["O", "8d", 0.0876, 0.0321, 0.8183]], "relaxed_in": "r²SCAN", "starting_structure": "a measured one from the Crystallography Open Database"}, "ground_state": {"method": "r²SCAN", "program": "our DFT code", "energy_above_hull_meV_per_atom": 0, "magnetic_order": "none"}, "notes_on_the_results": {"notes": ["Charges from +1 to −3 were calculated, in a supercell of 80 atoms whose images lie 10.3 Å apart. There, at one mean-value k-point, away from Γ, VASP relaxed 19 defect structures with PBEsol, and then, with r²SCAN, the best at each charge that the defect held. A relaxation stops, often at its first step in the second functional, once it is predicted to gain under 4 meV more in the first or 8 meV in the second, and that gain is counted. One that runs out of steps may have up to 50 meV left. The size correction (after Kumagai and Oba) uses a static permittivity of 6.3 to 7.9 by axis. Of two sites it is on the one that is lowest at a charge of +1, by 0.00 eV in PBEsol. Its other charges were started only there, and on another site its levels may differ.", "Aligned by the mean electrostatic potential, HSE06's valence-band top lies 0.89 eV below r²SCAN's, and its conduction-band bottom 0.46 eV above r²SCAN's, whose gap is 5.09 eV with the supercell's settings. Unless it is said below, a deep level stays put while those edges move, so its depth changes by that edge's shift.", "The formation energies and levels are from single points in our DFT code with r²SCAN, at the same k-point, on the structures that VASP relaxed: the perfect cell's and the defect's at charges of +1, 0, −1, −2 and −3. The elements' energies are our DFT code's too, as the chemical potentials are. The structures, the spins, the orbitals that decide which states count and the relaxation that follows a capture are VASP's. So are r²SCAN's own gap and band edges above, and the energy by which the perfect crystal traps a carrier, which therefore compares only roughly with the energies here.", "The level (+1/−1) takes more than one electron at once, but there the charge 0 lies 0.00 eV higher, so near that a negative U isn't shown.", "At a charge of +1, it has 1 C at 1.45 Å, where O had 1 C at 1.29 Å. At a charge of −1, it has 3 Sr at 2.37 to 2.67 Å, 1 C at 2.40 Å and 2 O at 2.82 Å, where O had 1 C at 1.29 Å, 2 O at 2.23 Å and 2 Sr at 2.73 Å, and lies 0.6 Å off the site, and one C atom has moved 0.9 Å away from the defect's site. At a charge of −2, with one unpaired electron and 61% of the atoms' spin on one C, it has 3 Sr at 2.31 to 2.65 Å, 1 C at 2.65 Å and 2 O at 2.78 Å, where O had 1 C at 1.29 Å and 2 Sr at 2.73 Å, and lies 1.0 Å off the site, and one C atom has moved 0.9 Å off its site.", "At a charge of −3 it or the atoms near it can rearrange, but the best such structure that was found misses being stable by 0.31 eV where it comes nearest: it has 3 Sr at 2.30 to 2.62 Å and 3 O at 2.59 to 2.69 Å, where O had 1 C at 1.29 Å and 1 Sr at 2.73 Å (of which 1 C is now 3.11 Å away), and lies 1.7 Å off the site, and 2 C atoms have moved 0.6 to 0.8 Å off their sites.", "At a charge of −1 the defect can capture a hole from the valence-band top, which frees 3.47 eV. The energy that the atoms then give to phonons is uncertain, since before they move the captured carrier may lie partly in a band, so it isn't given, and nor is what follows from it. Any error in HSE06's gap passes into these energies. This capture is at the level (0/−1), 3.47 eV above the valence-band top and 2.97 eV below the conduction-band bottom. That isn't among the levels above, since the state at a charge of 0 misses being stable by 0.00 eV where it comes nearest. In that state, with one unpaired electron and 53% of the atoms' spin on one C, it has 1 C at 2.29 Å and 3 Sr at 2.45 to 2.62 Å, where O had 1 C at 1.29 Å and 3 Sr at 2.57 to 2.73 Å, and lies 0.6 Å off the site. The hole is taken from its band's edge, though by this method it first traps itself in this crystal, by 0.79 eV, which would lower the zero-phonon line by as much.", "These numbers aren't settled, and are only for information. With the Fermi level at the valence-band top, the formation energy came out at 12.16 eV at a charge of −2 and 18.91 eV at −3. Counted from the valence-band top, the runs put the level (−1/−2) at 6.22 eV.", "F₂ and O₂ are taken as no richer than at 1000 K and 1 bar, and all else is at 0 K. With the Fermi level less than 1.01 eV above the valence-band top, or less than 0.50 eV below the conduction-band bottom, its energy is below zero, so it would form until it had pushed the Fermi level back. The supercell's shape and volume were held, and the strain around this F reaches its images, so the formation energies may be too high or too low.", "Only the nearest neighbours are listed, so longer bonds may be left out. HSE06 often makes so wide a gap too narrow, by a few tenths of an eV or, in the widest, by over 2 eV, so levels may lie further from one edge or both than is given, and one just inside the true gap may be missed. The edges' error also passes into the formation energies of charged states, and of those with a shallow or localised carrier."]}, "run_times": {"this_property": ["Our DFT code, r²SCAN single point (20 atoms, 36 k-points): 4 s on 4 vCPUs (AMD EPYC).", "Our DFT code, HSE06 single point with band energies (20 atoms, 24 k-points, bands at 1 k-point): 35 s on 16 vCPUs (Intel Xeon).", "Our DFT code, r²SCAN single point with band energies (20 atoms, 90 k-points, bands at 4 k-points): 10 s on 4 vCPUs (AMD EPYC).", "Our DFT code, r²SCAN DFPT Γ-point phonons, permittivity and Born charges with their ground state (20 atoms, 36 k-points, further k-points of its own for the field's response): 32 s on 16 vCPUs (AMD EPYC).", "pydefect, finite-size charge corrections, 23 runs: 2 to 5 s each on 4 vCPUs, summing to 54 s.", "Our DFT code, r²SCAN single point, 6 runs (80 atoms, 1 k-point): from 26 s to 56 s (spin-polarised, charged cell) on 4 vCPUs (Intel Xeon), summing to 3.6 min.", "Its runs, timed or not, include those on the perfect crystal, and any on an element, but not those behind its hull of competing phases."]}}